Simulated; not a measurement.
{"formula": "BaInGe2S6", "space_group": "C2/c", "property": "orbital make-up of the electronic states", "method": {"name": "r²SCAN+rVV10, with Löwdin's projections of the states", "program": "our DFT code", "known_error": "In our tests on 61 crystals, our DFT code and VASP agreed within 0.05 eV on a centre and 1 point on a share nine times in ten, but another choice of orbitals often changes a share by 10 to 60% of itself, and typically moves a centre by 0.1 eV, or by 0.3 for an early metal's d and 0.7 for a metal's p."}, "notes": ["Our DFT code projects the states on free atoms' orbitals, made orthogonal by Löwdin's method, and our own script averages over energy, so counts and shares are approximate.", "A shell's centre is the mean energy of the middle 80% of its filled states, over all its element's atoms, and its marks are the means around their 10% and 90% points. Its count includes its share of the bonds, so a formally empty shell has one too.", "Energies are from the Fermi level, and states are counted down to −17 eV. A shell may have gaps between its marks, so its centre is a mean and needn't be a level. Weight in a distant band can pull a mark far out, and the centre too.", "Densities of states are of both spins, and are converged to about 5%, except beside narrow peaks and in dips. Those at the Fermi level are averaged over about 0.1 eV, so beside a steep edge they take in its tail.", "The rest of the states lies in shells that aren't named, such as most elements' outer s, or in no orbital, as between the atoms. Most metals' empty p shells aren't projected on, so their neighbours' counts and shares take in part of that weight.", "The empty d shell of Ba is projected on for the shares, and not for the counts.", "The d shell of Ba is wide enough to take in part of the neighbours' states, so its weight at the Fermi level can be too high.", "These states are calculated without spin–orbit coupling, which would split Ba 5p and In 5p."], "structure": {"cell": {"a": 12.313, "b": 11.457, "c": 7.317, "beta": 108.5}, "sites": [["Ba", "4e", 0, 0.1835, 0.25], ["In", "4e", 0, 0.6031, 0.25], ["Ge", "8f", 0.2048, 0.0944, 0.7709], ["S", "8f", 0.1035, 0.4167, 0.1306], ["S", "8f", 0.1358, 0.0265, 0.0079], ["S", "8f", 0.1572, 0.2785, 0.6692]], "relaxed_in": "r²SCAN+rVV10", "starting_structure": "a calculated one from the Alexandria database"}, "values": {"filled_shells": {"Ba 5p": {"electrons_per_atom": 6.0, "centre_eV": -13.37, "lower_mark_eV": -14.3, "upper_mark_eV": -12.9}, "In 5s": {"electrons_per_atom": 0.9, "centre_eV": -7.61, "lower_mark_eV": -13.8, "upper_mark_eV": -4.6}, "In 5p": {"electrons_per_atom": 1.5, "centre_eV": null, "lower_mark_eV": null, "upper_mark_eV": -3.4}, "Ge 4s": {"electrons_per_atom": 1.3, "centre_eV": -10.53, "lower_mark_eV": -15.5, "upper_mark_eV": -3.0}, "Ge 4p": {"electrons_per_atom": 2.1, "centre_eV": null, "lower_mark_eV": null, "upper_mark_eV": -3.3}, "S 3p": {"electrons_per_atom": 4.7, "centre_eV": -3.82, "lower_mark_eV": -7.1, "upper_mark_eV": -2.3}}, "states_at_the_fermi_level_per_eV_per_atom": 0.14, "mean_states_per_eV_per_atom_in_ranges_from_the_fermi_level": {"−1.5 to 0 eV": 0.067, "−0.3 to 0 eV": 0.15, "0 to 0.3 eV": 0.16, "0 to 1.5 eV": 0.26}, "shares_at_the_fermi_level_percent": {"S 3p": 44, "Ge 4s": 23, "Ge 4p": 13, "In 5s": 4, "Ba 5d": 2, "In 5p": 1, "the rest": 13}, "states_at_the_fermi_level_per_eV_per_atom_of_its_element": {"Ba 5d": 0.029, "In 5s": 0.055, "In 5p": 0.011, "Ge 4s": 0.16, "Ge 4p": 0.09, "S 3p": 0.099}}, "ground_state": {"method": "r²SCAN+rVV10", "program": "our DFT code", "energy_above_hull_meV_per_atom": 98, "magnetic_order": "none"}, "notes_on_the_results": {"notes": ["Part of In 5p lies far down, among the s bands, which pull its lower mark down to −14.8 eV, and can pull its centre too, which comes out at −7.56 eV, so neither is given as a value.", "Part of Ge 4p lies far down, among the s bands, which pull its lower mark down to −14.3 eV, and can pull its centre too, which comes out at −7.39 eV, so neither is given as a value.", "Within 1.5 eV of the Fermi level the density of states, per eV and atom and averaged over about 0.1 eV, is highest (0.46) at +0.55 eV. It stays above half of that from +0.33 to +0.72 eV. Unaveraged, it is under 0.002, as in a gap or a very light band, from about −1.88 to −0.73 eV."]}, "run_times": {"this_property": ["Our DFT code, r²SCAN+rVV10 single point with density of states, 2 runs (20 atoms, 5×5×5 k-mesh, 640-point k-mesh for the density of states): 81 to 82 s each on 16 vCPUs (AMD EPYC).", "Of these, the runs added for the analysis of the shells (methods run: r²SCAN+rVV10) used 22 vCPU-minutes.", "Of these, the runs added for the analysis of the Fermi level (methods run: r²SCAN+rVV10) used 22 vCPU-minutes.", "A calculation may also rest on runs that weren't added for it."]}}